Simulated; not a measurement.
{"formula": "Hf3Mn2Zn", "space_group": "P4/mmm", "property": "magnetic ordering temperature, exchange couplings and magnons", "method": {"name": "r²SCAN linear response, with a classical Monte Carlo", "program": "The DFT code and UppASD 6.0.2"}, "notes": ["The spins are turned slightly, with all the electrons free to relax, and the energy is mapped on E = −Σ J e·e over pairs of unit vectors, so a positive J favours parallel spins.", "The Curie–Weiss temperature is much rougher than an ordering temperature, and can have the wrong sign where couplings compete.", "A coupling's neighbours are the number of such pairs that an atom of its first site has, on average.", "An element's sites are numbered as they come in the structure.", "The values leave out spin–orbit coupling.", "The remaining notes are on the crystal's structure and ground state.", "r²SCAN can give a metal moments that are too large, or that the real one lacks, and can choose the wrong order.", "r²SCAN's large moments on Mn made several metals' volumes over 5% too large in our tests."], "caution": "Some of these results are doubtful; see the notes after them.", "structure": {"cell": {"a": 3.289, "c": 9.779}, "sites": [["Hf", "1a", 0, 0, 0], ["Hf", "2g", 0, 0, 0.3292], ["Mn", "2h", 0.5, 0.5, 0.1656], ["Zn", "1d", 0.5, 0.5, 0.5]], "relaxed_in": "r²SCAN", "starting_structure": "a calculated one from the Alexandria database"}, "values": {"curie_temperature_K": 943, "mean_field_temperature_K": 1270, "curie_weiss_temperature_K": 1270, "model_keeps_the_order": true, "magnon_bandwidth_meV": 562, "mean_spins_with_what_they_induce_μB": {"Mn": 1.85}, "chief_couplings": [{"pair": "Mn–Mn", "distance_Å": 3.24, "neighbours": 1, "J_meV": 29.7}, {"pair": "Mn–Mn", "distance_Å": 3.29, "neighbours": 4, "J_meV": 56.6}, {"pair": "Mn–Mn", "distance_Å": 4.62, "neighbours": 4, "J_meV": 1.6}, {"pair": "Mn–Mn", "distance_Å": 4.65, "neighbours": 4, "J_meV": 1.5}, {"pair": "Mn–Mn", "distance_Å": 5.67, "neighbours": 4, "J_meV": -4.8}, {"pair": "Mn–Mn", "distance_Å": 6.54, "neighbours": 1, "J_meV": 4.7}, {"pair": "Mn–Mn", "distance_Å": 6.58, "neighbours": 4, "J_meV": 11.9}, {"pair": "Mn–Mn", "distance_Å": 7.33, "neighbours": 4, "J_meV": 0.9}, {"pair": "Mn–Mn", "distance_Å": 7.33, "neighbours": 4, "J_meV": -0.8}]}, "ground_state": {"method": "r²SCAN", "program": "dft", "energy_above_hull_meV_per_atom": 104, "magnetic_order": "ferrimagnetic", "kind_of_order_is_decided_in_this_method": false}, "notes_on_the_results": {"notes": ["In this calculation it is a metal. The moments on Hf1 (0.74 μB) and Hf2 (0.55 μB) count as induced, and not as spins. Induced moments are by Hirshfeld's partitioning.", "All of one atom's couplings add up to: Mn +329 meV. The model fades them out between 12 and 24 Å, and each sum is of the faded ones, though the chief couplings are given whole.", "In the model this order is stable against every small turn, so no spiral, canting or other order lies lower.", "The magnons are from linear spin-wave theory without anisotropy, and the stiffness D of ħω = Dq² is 977 meV Å², the geometric mean of three principal values that run from 360 to 1600. That is an exchange stiffness A of 14 pJ/m. But the long waves depend too much on distant couplings for that to be given as a value. The higher magnons would be broadened by the electrons' spin flips.", "The response is on a k-mesh of 1,125 points, with a smearing of 0.1 eV.", "A metal's distant couplings converge slowly. In our test on 142 metals of up to 16 atoms, by the force theorem, a k-mesh 1.5 times as fine, with the couplings faded out by 36 Å, changed the mean-field temperature by a median 1%. It changed those stiffnesses and magnon speeds that we would give as values by a median 3%, and one in ten by over 14%, and it reversed the order's stability against small turns in 9 of the metals.", "The remaining notes are on the crystal's structure and ground state.", "The magnetic order is undecided, since the lowest states are too close to rank with confidence."]}, "run_times": {"this_property": ["r²SCAN single point (6 atoms, 128 k-points, spin-polarised, light settings): 9 s on 4 vCPUs (AMD EPYC).", "r²SCAN single point with exchange couplings (6 atoms, 1,125 k-points, spin-polarised): 14 min on 8 vCPUs (Intel Xeon).", "UppASD, classical Heisenberg Monte Carlo temperature scan with the model's ground state and spin waves (2 spins and 1,113 couplings per cell, supercells of some thousands of spins): 4.3 min on 4 vCPUs (AMD EPYC).", "Together these used 2.2 vCPU-hours."]}}